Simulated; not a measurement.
{"formula": "CdIn4As4Se", "space_group": "R3m", "property": "point defect", "of": {"defect": "Tb on Cd's site"}, "method": {"name": "r²SCAN+rVV10 supercell at one k-point, searched from several starting structures in PBEsol, corrected for its size, and set against HSE06's band edges, with the 4f electrons of Tb held in the core, as many as Tb³⁺ has", "program": "VASP 6.6.1, with our DFT code for the band edges and the permittivity, and pydefect 0.10.1 for the correction", "known_error": "This sort of defect wasn't checked systematically, but donors' levels deeper than 0.1 eV were 0.4 eV from measured ones on average, and anion vacancies' 0.6 eV; any level at which the 4f shell of Tb gains or loses an electron is missing, and so is any charge that needs one; formation energies were 0.5 eV off for Schottky and Frenkel pairs, nearly all in halides, and a like calculation of neutral oxygen vacancies was 0.8 eV off."}, "notes": ["Charges from +1 to −1 were calculated, in a supercell of 70 atoms whose images lie 11.4 Å apart. There, at one mean-value k-point, away from Γ, VASP relaxed eleven defect structures with PBEsol, and then, with r²SCAN+rVV10, the best at each charge that the defect held. A relaxation stops, often at its first step in the second functional, once it is predicted to gain under 4 meV more in the first or 8 meV in the second, and that gain is counted. One that runs out of steps may have up to 50 meV left. The size correction (after Kumagai and Oba) uses a static permittivity of 12.9 to 13.0 by axis, from our DFT code's perturbation theory with r²SCAN. That functional gives this crystal a direct gap of only 0.16 eV, so the permittivity is a rough one, from a coarse k-mesh that avoids the points of high symmetry."], "caution": "Some of these results are doubtful; see the notes after them.", "values": {"host_band_gap_eV": 0.43, "stable_charges": [1, 0], "transition_levels": [{"charges": "+1/0", "above_valence_band_eV": 0.43, "below_conduction_band_eV": 0.01, "kind": "shallow donor"}], "formation_energy_with_fermi_level_at_valence_band_top_eV": {"+1": 0.75, "0": 1.18}, "formation_energy_with_fermi_level_in_mid_gap_eV": 0.97, "growth_for_these_energies": {"favours_the_defect": "most", "chemical_potentials_from_elements_at_0_K_eV": {"Tb": -3.35, "Cd": 0.0}, "in_equilibrium_with": ["the phases into which the crystal would decompose, in its place", "elemental Cd", "solid CdSe from the Materials Project", "solid Tb₂Se₃ from the Materials Project"]}}, "structure": {"cell": {"a": 4.299, "c": 52.852}, "sites": [["Cd", "3a", 0, 0, 0], ["In", "3a", 0, 0, 0.1983], ["In", "3a", 0, 0, 0.3986], ["In", "3a", 0, 0, 0.5978], ["In", "3a", 0, 0, 0.7984], ["As", "3a", 0, 0, 0.049], ["As", "3a", 0, 0, 0.2484], ["As", "3a", 0, 0, 0.4488], ["As", "3a", 0, 0, 0.8486], ["Se", "3a", 0, 0, 0.6474]], "relaxed_in": "r²SCAN+rVV10", "starting_structure": "a calculated one, made by putting other elements into a structure from the Materials Project or the Crystallography Open Database and relaxing it with the learned potential PET-OMat"}, "ground_state": {"method": "r²SCAN+rVV10", "program": "our DFT code", "energy_above_hull_meV_per_atom": 8, "magnetic_order": "none"}, "notes_on_the_results": {"notes": ["Aligned by the mean electrostatic potential, HSE06's valence-band top lies 0.14 eV below r²SCAN+rVV10's, and its conduction-band bottom 0.16 eV above r²SCAN+rVV10's, whose gap is 0.13 eV with the supercell's settings. Unless it is said below, a deep level stays put while those edges move, so its depth changes by that edge's shift.", "The level (+1/0) is shallow: no deeper state of its electron was found by a search that began in PBEsol, and a hydrogen-like model with a calculated band mass of 0.054 free-electron masses binds it by under 0.01 eV.", "At a charge of +1, it has 3 Se at 2.75 Å and 1 As at 2.76 Å, where Cd had 1 As at 2.59 Å and 3 Se at 2.68 Å.", "These energies put the crystal 8 meV per atom above its competing phases of other formulas, which is within the functional's error, so it is taken as level with them, which narrows the chemical potentials' range or fixes them.", "The 4f electrons of Tb are held in the core, so any band edge, level or trapping that they would bring is left out. At a charge of −1 the extra electrons spread widely from each of the search's usual starting structures that settled in PBEsol, whose conduction band lies too low. So four distorted starting structures were relaxed again at a k-point where that band lies 0.36 eV higher. The lowest structure that kept those electrons localised was relaxed in r²SCAN+rVV10 at the usual k-point, and kept them there too.", "With the Fermi level at the valence-band top, the formation energy is 3.58 eV at a charge of −1. By these runs that charge is never stable, and in a larger cell the defect may not keep it.", "With so narrow a gap in r²SCAN the bands are far from parabolic, so the band mass is rough, and so is a shallow level's depth. Only the nearest neighbours are listed, so longer bonds may be left out.", "The remaining notes are on the crystal's structure and ground state.", "In r²SCAN+rVV10, a gap as narrow as this crystal's is often half the real one, or less."]}, "run_times": {"this_property": ["Our DFT code, r²SCAN single point, 2 runs (10 atoms): 9 s (49 k-points) and 22 s (169 k-points) on 4 vCPUs (AMD EPYC).", "Our DFT code, r²SCAN single point with band energies, 3 runs (10 atoms, 100 k-points): from 14 s (bands at 8 k-points) to 24 s (bands at 55 k-points) on 4 vCPUs (AMD EPYC), summing to 55 s.", "Our DFT code, HSE06 single point (10 atoms, 64 k-points): 96 s on 16 vCPUs (Intel Xeon).", "Our DFT code, HSE06 single point with band energies (10 atoms, 64 k-points, bands at 3 k-points): 1.9 min on 16 vCPUs (Intel Xeon 6975P-C).", "Our DFT code, r²SCAN single point with band energies (10 atoms, 100 k-points, bands at 4 k-points): 31 s on 4 vCPUs (Intel Xeon Platinum 8124M).", "Our DFT code, r²SCAN DFPT permittivity and Born charges with their ground state (10 atoms, 25 k-points): 6.9 min on 4 vCPUs (AMD EPYC).", "Our DFT code, r²SCAN DFPT Γ-point phonons with their ground state (10 atoms, 25 k-points): 43 min on 4 vCPUs (Intel Xeon Platinum 8488C).", "pydefect, finite-size charge corrections, 11 runs: 2 to 3 s each on 4 vCPUs (AMD EPYC), summing to 26 s.", "Its runs, timed or not, include those on the perfect crystal, and any on an element, but not those behind its hull of competing phases."]}}